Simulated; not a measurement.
{"series": "On amorphous GaF₃, one Ga atom takes 2 of an anionic ligand in exchange for the surface's halide", "what_changes": "the ligand", "about": "These values are gathered from the members' own records, and the series may have further members that aren't given here. A pair of members is compared in the methods that have both. The methods disagree on it if two put it in opposite orders, each by more than any stated margin, and it's otherwise too close to tell if one is within that margin. Signs are counted likewise. A percentage is null where the mean size is within the margin. Agreement between methods doesn't show that they're right.", "quantities": [{"quantity": "the energy to take up the last ligand from its acid, in eV", "methods_and_checks": ["A model of a step in thermal atomic layer etching. Materials and reagents are varied systematically, so this pair needn't be a known or workable etch. Each value is the energy of its equation's right side less the left, so a large positive one is a very unfavourable step. What isn't in square brackets is a gas. Each gas is the one written molecule, though some would condense or form dimers, as those of Al and Ga do strongly. Plane-wave PAW DFT, with no zero-point terms. Learned potentials proposed the structures, r²SCAN+rVV10 converged them, and any other method is a single point on those. RPBE has no dispersion term, so can put a state that dispersion binds, as it does a large adsorbed molecule, far too high. This sort missed our check against the temperatures at which chlorosilanes and TiCl₄ begin to etch fluoride powders, which tests only an order. Over 17 cases, the energy of an atom's whole removal from one flat face in r²SCAN+rVV10 put 28 of 38 like pairs (74%) in the measured order, where the mark was 75% and chance gives 50%. Those cases rest on seven slabs, and no other ligand or sort of surface was tested. With two or more ligands on the atom, one search alone can miss a far lower form. "], "members": [{"member": "CH₃", "note": "[Ga with 1 CH₃] + CH₄ → [Ga with 2 CH₃] + HF. With 2 CH₃, the Ga atom has moved 3.4 Å from its site, and is already partly removed. By a learned potential, the surface with 2 CH₃ on its Ga atom and 2 F fewer is metastable by about 0.4 eV. Its own record lists a doubt.", "r²SCAN+rVV10": 1.82, "HSE06-D3(BJ)": 1.74, "rev-vdW-DF2": 1.6, "RPBE": 1.7, "ωB97M-V": 1.73}, {"member": "Cl", "note": "[Ga with 1 Cl] + HCl → [Ga with 2 Cl] + HF. Its own record lists a doubt.", "r²SCAN+rVV10": -0.11, "HSE06-D3(BJ)": -0.21, "rev-vdW-DF2": -0.12, "RPBE": 0.09, "ωB97M-V": -0.1}, {"member": "C₂H₅", "note": "[Ga with 1 C₂H₅] + C₂H₆ → [Ga with 2 C₂H₅] + HF. With 2 C₂H₅, the Ga atom has moved 3.4 Å from its site, and is already partly removed. By DFT, the surface with 2 C₂H₅ on its Ga atom and 2 F fewer is metastable by about 0.3 eV. Its own record lists a doubt.", "r²SCAN+rVV10": 1.88, "HSE06-D3(BJ)": 1.8, "rev-vdW-DF2": 1.66, "RPBE": 1.84, "ωB97M-V": 1.79}, {"member": "HCOO", "note": "[Ga with 1 HCOO] + HCOOH → [Ga with 2 HCOO] + HF. Its own record lists a doubt.", "r²SCAN+rVV10": -0.28, "HSE06-D3(BJ)": -0.25, "rev-vdW-DF2": -0.21, "RPBE": 0.0, "ωB97M-V": -0.28}, {"member": "Me₂amd", "note": "[Ga with 1 Me₂amd] + H(Me₂amd) → [Ga with 2 Me₂amd] + HF. Me₂amd is N,N'-dimethylacetamidinate. Its own record lists a doubt.", "r²SCAN+rVV10": -0.34, "HSE06-D3(BJ)": -0.32, "rev-vdW-DF2": -0.29, "RPBE": 1.24, "ωB97M-V": -0.43}, {"member": "acac", "note": "[Ga with 1 acac] + Hacac → [Ga with 2 acac] + HF. acac is acetylacetonate. By a learned potential, the surface with 2 acac on its Ga atom and 2 F fewer is metastable by about 0.3 eV. Its own record lists a doubt.", "r²SCAN+rVV10": -0.31, "HSE06-D3(BJ)": -0.16, "rev-vdW-DF2": -0.09, "RPBE": 1.16, "ωB97M-V": -0.38}, {"member": "hfac", "note": "[Ga with 1 hfac] + Hhfac → [Ga with 2 hfac] + HF. hfac is hexafluoroacetylacetonate. Its own record lists a doubt.", "r²SCAN+rVV10": -0.06, "HSE06-D3(BJ)": 0.2, "rev-vdW-DF2": 0.27, "RPBE": 1.49, "ωB97M-V": -0.03}], "agreement": {"margin": 0.03, "all methods but RPBE": {"on_each_member's_sign": {"agree": 6, "disagree": 1}, "on_each_pair's_order": {"agree": 18, "disagree": 2, "too_close_to_tell": 1}}, "all methods": {"on_each_member's_sign": {"agree": 2, "disagree": 4, "too_close_to_tell": 1}, "on_each_pair's_order": {"agree": 16, "disagree": 5}}, "HSE06-D3(BJ) against r²SCAN+rVV10": {"on_each_member's_sign": {"agree": 6, "disagree": 1}, "on_each_pair's_order": {"agree": 18, "disagree": 1, "too_close_to_tell": 2}, "mean_difference": 0.0286, "mean_absolute_difference_as_percent_of_the_mean_size": 15.0, "mean_absolute_difference_in_changes_between_members_as_percent_of_their_mean_size": 14.8}, "rev-vdW-DF2 against r²SCAN+rVV10": {"on_each_member's_sign": {"agree": 6, "disagree": 1}, "on_each_pair's_order": {"agree": 18, "disagree": 0, "too_close_to_tell": 3}, "mean_difference": 0.0314, "mean_absolute_difference_as_percent_of_the_mean_size": 23.3, "mean_absolute_difference_in_changes_between_members_as_percent_of_their_mean_size": 23.4}, "ωB97M-V against r²SCAN+rVV10": {"on_each_member's_sign": {"agree": 6, "disagree": 0, "too_close_to_tell": 1}, "on_each_pair's_order": {"agree": 19, "disagree": 0, "too_close_to_tell": 2}, "mean_difference": -0.0429, "mean_absolute_difference_as_percent_of_the_mean_size": 7.9, "mean_absolute_difference_in_changes_between_members_as_percent_of_their_mean_size": 5.8}, "RPBE against r²SCAN+rVV10": {"on_each_member's_sign": {"agree": 2, "disagree": 4, "too_close_to_tell": 1}, "on_each_pair's_order": {"agree": 16, "disagree": 3, "too_close_to_tell": 2}, "mean_difference": 0.703, "mean_absolute_difference_as_percent_of_the_mean_size": 109.2, "mean_absolute_difference_in_changes_between_members_as_percent_of_their_mean_size": 85.7}}}, {"quantity": "the energy for the atom to leave with its ligands, in eV", "methods_and_checks": ["A model of a step in thermal atomic layer etching. Materials and reagents are varied systematically, so this pair needn't be a known or workable etch. Each value is the energy of its equation's right side less the left, so a large positive one is a very unfavourable step. What isn't in square brackets is a gas. Each gas is the one written molecule, though some would condense or form dimers, as those of Al and Ga do strongly. Plane-wave PAW DFT, with no zero-point terms. Learned potentials proposed the structures, r²SCAN+rVV10 converged them, and any other method is a single point on those. RPBE has no dispersion term, so can put a state that dispersion binds, as it does a large adsorbed molecule, far too high. This sort missed our check against the temperatures at which chlorosilanes and TiCl₄ begin to etch fluoride powders, which tests only an order. Over 17 cases, the energy of an atom's whole removal from one flat face in r²SCAN+rVV10 put 28 of 38 like pairs (74%) in the measured order, where the mark was 75% and chance gives 50%. Those cases rest on seven slabs, and no other ligand or sort of surface was tested. With two or more ligands on the atom, one search alone can miss a far lower form. "], "members": [{"member": "CH₃", "note": "[Ga with 2 CH₃] → [vacancy] + GaF(CH₃)₂. With 2 CH₃, the Ga atom has moved 3.4 Å from its site, and is already partly removed. By a learned potential, the surface with 2 CH₃ on its Ga atom and 2 F fewer is metastable by about 0.4 eV. In r²SCAN+rVV10 the vacancy can heal by 0.1 eV. Its own record lists a doubt.", "r²SCAN+rVV10": 2.48, "HSE06-D3(BJ)": 2.17, "rev-vdW-DF2": 2.07, "RPBE": 1.18, "ωB97M-V": 2.41}, {"member": "Cl", "note": "[Ga with 2 Cl] → [vacancy] + GaFCl₂. In r²SCAN+rVV10 the vacancy can heal by 0.1 eV. Its own record lists a doubt.", "r²SCAN+rVV10": 2.78, "HSE06-D3(BJ)": 2.52, "rev-vdW-DF2": 2.19, "RPBE": 1.17, "ωB97M-V": 2.67}, {"member": "C₂H₅", "note": "[Ga with 2 C₂H₅] → [vacancy] + GaF(C₂H₅)₂. With 2 C₂H₅, the Ga atom has moved 3.4 Å from its site, and is already partly removed. By DFT, the surface with 2 C₂H₅ on its Ga atom and 2 F fewer is metastable by about 0.3 eV. In r²SCAN+rVV10 the vacancy can heal by 0.1 eV. Its own record lists a doubt.", "r²SCAN+rVV10": 2.6, "HSE06-D3(BJ)": 2.3, "rev-vdW-DF2": 2.19, "RPBE": 1.15, "ωB97M-V": 2.54}, {"member": "HCOO", "note": "[Ga with 2 HCOO] → [vacancy] + GaF(HCOO)₂. In r²SCAN+rVV10 the vacancy can heal by 0.1 eV. Its own record lists a doubt.", "r²SCAN+rVV10": 3.21, "HSE06-D3(BJ)": 2.9, "rev-vdW-DF2": 2.51, "RPBE": 1.28, "ωB97M-V": 3.14}, {"member": "Me₂amd", "note": "[Ga with 2 Me₂amd] → [vacancy] + GaF(Me₂amd)₂. In r²SCAN+rVV10 the vacancy can heal by 0.1 eV. Its own record lists a doubt.", "r²SCAN+rVV10": 3.74, "HSE06-D3(BJ)": 3.38, "rev-vdW-DF2": 3.14, "RPBE": 0.72, "ωB97M-V": 3.76}, {"member": "acac", "note": "[Ga with 2 acac] → [vacancy] + GaF(acac)₂. By a learned potential, the surface with 2 acac on its Ga atom and 2 F fewer is metastable by about 0.3 eV. In r²SCAN+rVV10 the vacancy can heal by 0.1 eV. Its own record lists a doubt.", "r²SCAN+rVV10": 3.26, "HSE06-D3(BJ)": 2.83, "rev-vdW-DF2": 2.55, "RPBE": 0.38, "ωB97M-V": 3.22}, {"member": "hfac", "note": "[Ga with 2 hfac] → [vacancy] + GaF(hfac)₂. In r²SCAN+rVV10 the vacancy can heal by 0.1 eV. Its own record lists a doubt.", "r²SCAN+rVV10": 2.83, "HSE06-D3(BJ)": 2.24, "rev-vdW-DF2": 1.95, "RPBE": -0.21, "ωB97M-V": 2.71}], "agreement": {"margin": 0.03, "all methods but RPBE": {"on_each_member's_sign": {"agree": 7, "disagree": 0}, "on_each_pair's_order": {"agree": 16, "disagree": 4, "too_close_to_tell": 1}}, "all methods": {"on_each_member's_sign": {"agree": 6, "disagree": 1}, "on_each_pair's_order": {"agree": 7, "disagree": 11, "too_close_to_tell": 3}}, "HSE06-D3(BJ) against r²SCAN+rVV10": {"on_each_member's_sign": {"agree": 7, "disagree": 0}, "on_each_pair's_order": {"agree": 18, "disagree": 3}, "mean_difference": -0.366, "mean_absolute_difference_as_percent_of_the_mean_size": 12.2, "mean_absolute_difference_in_changes_between_members_as_percent_of_their_mean_size": 23.5}, "rev-vdW-DF2 against r²SCAN+rVV10": {"on_each_member's_sign": {"agree": 7, "disagree": 0}, "on_each_pair's_order": {"agree": 17, "disagree": 3, "too_close_to_tell": 1}, "mean_difference": -0.614, "mean_absolute_difference_as_percent_of_the_mean_size": 20.6, "mean_absolute_difference_in_changes_between_members_as_percent_of_their_mean_size": 38.3}, "ωB97M-V against r²SCAN+rVV10": {"on_each_member's_sign": {"agree": 7, "disagree": 0}, "on_each_pair's_order": {"agree": 21, "disagree": 0}, "mean_difference": -0.0643, "mean_absolute_difference_as_percent_of_the_mean_size": 2.3, "mean_absolute_difference_in_changes_between_members_as_percent_of_their_mean_size": 10.3}, "RPBE against r²SCAN+rVV10": {"on_each_member's_sign": {"agree": 6, "disagree": 1}, "on_each_pair's_order": {"agree": 7, "disagree": 11, "too_close_to_tell": 3}, "mean_difference": -2.18, "mean_absolute_difference_as_percent_of_the_mean_size": 72.9, "mean_absolute_difference_in_changes_between_members_as_percent_of_their_mean_size": 174.1}}}, {"quantity": "the energy of the whole removal from this site, in eV", "methods_and_checks": ["A model of a step in thermal atomic layer etching. Materials and reagents are varied systematically, so this pair needn't be a known or workable etch. Each value is the energy of its equation's right side less the left, so a large positive one is a very unfavourable step. What isn't in square brackets is a gas. Each gas is the one written molecule, though some would condense or form dimers, as those of Al and Ga do strongly. Plane-wave PAW DFT, with no zero-point terms. Learned potentials proposed the structures, r²SCAN+rVV10 converged them, and any other method is a single point on those. RPBE has no dispersion term, so can put a state that dispersion binds, as it does a large adsorbed molecule, far too high. This sort missed our check against the temperatures at which chlorosilanes and TiCl₄ begin to etch fluoride powders, which tests only an order. Over 17 cases, the energy of an atom's whole removal from one flat face in r²SCAN+rVV10 put 28 of 38 like pairs (74%) in the measured order, where the mark was 75% and chance gives 50%. Those cases rest on seven slabs, and no other ligand or sort of surface was tested. With two or more ligands on the atom, one search alone can miss a far lower form. "], "members": [{"member": "CH₃", "note": "[surface] + 2 CH₄ → [vacancy] + GaF(CH₃)₂ + 2 HF. In r²SCAN+rVV10 the vacancy can heal by 0.1 eV. Its own record lists a doubt.", "r²SCAN+rVV10": 4.73, "HSE06-D3(BJ)": 4.19, "rev-vdW-DF2": 3.93, "RPBE": 3.2, "ωB97M-V": 4.46}, {"member": "Cl", "note": "[surface] + 2 HCl → [vacancy] + GaFCl₂ + 2 HF. In r²SCAN+rVV10 the vacancy can heal by 0.1 eV. Its own record lists a doubt.", "r²SCAN+rVV10": 2.31, "HSE06-D3(BJ)": 1.86, "rev-vdW-DF2": 1.69, "RPBE": 0.93, "ωB97M-V": 2.16}, {"member": "C₂H₅", "note": "[surface] + 2 C₂H₆ → [vacancy] + GaF(C₂H₅)₂ + 2 HF. In r²SCAN+rVV10 the vacancy can heal by 0.1 eV. Its own record lists a doubt.", "r²SCAN+rVV10": 4.86, "HSE06-D3(BJ)": 4.33, "rev-vdW-DF2": 4.04, "RPBE": 3.38, "ωB97M-V": 4.61}, {"member": "HCOO", "note": "[surface] + 2 HCOOH → [vacancy] + GaF(HCOO)₂ + 2 HF. In r²SCAN+rVV10 the vacancy can heal by 0.1 eV. Its own record lists a doubt.", "r²SCAN+rVV10": 2.49, "HSE06-D3(BJ)": 2.25, "rev-vdW-DF2": 1.99, "RPBE": 1.47, "ωB97M-V": 2.42}, {"member": "Me₂amd", "note": "[surface] + 2 H(Me₂amd) → [vacancy] + GaF(Me₂amd)₂ + 2 HF. In r²SCAN+rVV10 the vacancy can heal by 0.1 eV. Its own record lists a doubt.", "r²SCAN+rVV10": 2.63, "HSE06-D3(BJ)": 2.23, "rev-vdW-DF2": 2.05, "RPBE": 1.66, "ωB97M-V": 2.53}, {"member": "acac", "note": "[surface] + 2 Hacac → [vacancy] + GaF(acac)₂ + 2 HF. In r²SCAN+rVV10 the vacancy can heal by 0.1 eV. Its own record lists a doubt.", "r²SCAN+rVV10": 1.97, "HSE06-D3(BJ)": 1.72, "rev-vdW-DF2": 1.62, "RPBE": 1.24, "ωB97M-V": 1.8}, {"member": "hfac", "note": "[surface] + 2 Hhfac → [vacancy] + GaF(hfac)₂ + 2 HF. In r²SCAN+rVV10 the vacancy can heal by 0.1 eV. Its own record lists a doubt.", "r²SCAN+rVV10": 2.03, "HSE06-D3(BJ)": 1.79, "rev-vdW-DF2": 1.67, "RPBE": 1.3, "ωB97M-V": 1.91}], "agreement": {"margin": 0.03, "all methods but RPBE": {"on_each_member's_sign": {"agree": 7, "disagree": 0}, "on_each_pair's_order": {"agree": 19, "disagree": 0, "too_close_to_tell": 2}}, "all methods": {"on_each_member's_sign": {"agree": 7, "disagree": 0}, "on_each_pair's_order": {"agree": 18, "disagree": 2, "too_close_to_tell": 1}}, "HSE06-D3(BJ) against r²SCAN+rVV10": {"on_each_member's_sign": {"agree": 7, "disagree": 0}, "on_each_pair's_order": {"agree": 20, "disagree": 0, "too_close_to_tell": 1}, "mean_difference": -0.379, "mean_absolute_difference_as_percent_of_the_mean_size": 12.6, "mean_absolute_difference_in_changes_between_members_as_percent_of_their_mean_size": 11.7}, "rev-vdW-DF2 against r²SCAN+rVV10": {"on_each_member's_sign": {"agree": 7, "disagree": 0}, "on_each_pair's_order": {"agree": 20, "disagree": 0, "too_close_to_tell": 1}, "mean_difference": -0.576, "mean_absolute_difference_as_percent_of_the_mean_size": 19.2, "mean_absolute_difference_in_changes_between_members_as_percent_of_their_mean_size": 16.7}, "ωB97M-V against r²SCAN+rVV10": {"on_each_member's_sign": {"agree": 7, "disagree": 0}, "on_each_pair's_order": {"agree": 21, "disagree": 0}, "mean_difference": -0.161, "mean_absolute_difference_as_percent_of_the_mean_size": 5.4, "mean_absolute_difference_in_changes_between_members_as_percent_of_their_mean_size": 6.6}, "RPBE against r²SCAN+rVV10": {"on_each_member's_sign": {"agree": 7, "disagree": 0}, "on_each_pair's_order": {"agree": 19, "disagree": 2}, "mean_difference": -1.12, "mean_absolute_difference_as_percent_of_the_mean_size": 37.3, "mean_absolute_difference_in_changes_between_members_as_percent_of_their_mean_size": 30.0}}}]}